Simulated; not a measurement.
{"formula": "Ca5MgNi4", "space_group": "C2/m", "property": "Bader charges", "method": {"name": "r²SCAN, with Bader's analysis of the density", "program": "our DFT code", "known_error": "In our tests on over 100 crystals, our DFT code's and VASP's mean charges of an element differed by 0.01 e in the median, and by about 0.3 e at most, in perchlorates, where our DFT code's match a calculation with all the electrons."}, "notes": ["Sites are numbered by element in the order of the structure's list, and are given only where an element's atoms differ by 0.05 e or more.", "A Bader charge is not an oxidation state: in a salt it's usually smaller, and in an alloy it also counts how the atoms share the space.", "Our own script averages the atoms' charges, and gives any maximum of the density on a bond between two like atoms of a non-metal or metalloid to those atoms.", "Electrons between the atoms, as in an electride, count as an atom's unless the density has a maximum there."], "values": {"mean_charges_e": {"Ca": 1.04, "Mg": 1.32, "Ni": -1.63}, "charges_of_unlike_sites_e": {"Ca1": 1.31, "Ca2": 0.96, "Ca3": 1.0, "Ni1": -1.77, "Ni2": -1.49}, "mean_basin_volumes_Å3": {"Ca": 22.5, "Mg": 9.3, "Ni": 32.3}}, "structure": {"cell": {"a": 18.117, "b": 3.968, "c": 7.54, "beta": 112.17}, "sites": [["Ca", "2a", 0, 0, 0], ["Ca", "4i", 0.3058, 0, 0.903], ["Ca", "4i", 0.3567, 0, 0.4696], ["Mg", "2c", 0, 0, 0.5], ["Ni", "4i", 0.1212, 0, 0.807], ["Ni", "4i", 0.4482, 0, 0.2427]], "relaxed_in": "r²SCAN", "starting_structure": "a calculated one from the Alexandria database"}, "ground_state": {"method": "r²SCAN", "program": "our DFT code", "energy_above_hull_meV_per_atom": 78, "magnetic_order": "none"}, "run_times": {"this_property": ["Our DFT code, r²SCAN single point with Bader charges (10 atoms, 405 k-points): 21 s on 16 vCPUs (AMD EPYC)."]}}